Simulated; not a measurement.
{"material": "amorphous Sr₀.₉Y₀.₁O₁.₀₅ on 4H-SiC", "family": "amorphous insulators on GaN and silicon carbide", "design": {"channel": "4H-SiC", "host": "Sr", "guest": "Y", "share": 0.1, "nitrogen": 0}, "what": "one periodic stack of amorphous Sr₀.₉Y₀.₁O₁.₀₅ and 4H-SiC(0001), with two interfaces", "formula": "Sr41Y4C120H24O59Si120", "method": "Quenched from the melt with the learned potential PET-MAD, and partly relaxed in r²SCAN with the channel's inner planes held. The barriers use this stack's line-up, HSE06 edges for the channel, and dielectric-dependent PBE0 edges for the vibrating glass. The channel is two mirrored halves, whose backs are capped with hydrogen and face each other across a gap.", "check_against_measurements": {"summary": "Barriers for holes were compared with 18 photoemission values from three groups, mostly of simple oxides on GaN. A change of insulator within one group's values was 0.63 eV off, against 1.03 eV for predicting no change, but among the metal oxides alone it was hardly better than predicting no change. Barriers for electrons failed the same check (1.6 eV off, no better than no change), and oxynitrides, the interface's own dipole and the other properties are unchecked.", "properties": {"barrier for holes": {"bar": "missed, with an error in a change of 0.63 eV, where 0.5 was allowed and predicting no change gives 1.03", "least_change_taken_as_resolved": "0.65 eV"}}, "failed": {"barrier for electrons": "an error in a change of 1.63 eV, against a bar of 0.50 and 1.60 for predicting no change"}}, "known_limit": "Against 12 measured cases on GaN and SiC, ten of this method's conduction edges were within about 0.8 eV, as often high as low. MgO's was about 3 eV too low, and that of an oxide of Al and Ti 1.5 eV too high. So a change in the barrier for electrons between insulators was no better than predicting none.", "caveats": ["By our own rule, a cell is partly crystallised if its cations' strongest Bragg peak is over half a perfect crystal's. Glassy ones have 0.15 to 0.4 of it, and some lie between.", "The hybrid's gaps of these glasses can miss those of real films by about 2 eV either way. Silica's is 9.9 eV against a measured 8.9 (Afanas'ev and Stesmans, 2000), and MgO's barriers on GaN are 2.3 eV for holes and 0.1 for electrons, against a measured 1.2 and 2.8 (Supardan and colleagues, 2019)."], "quench_ps": 13.8, "partly_crystallised": false, "strongest_bragg_peak_of_the_cations": 0.205, "barriers_ev": {"electrons": -0.983, "holes": 2.187}, "r2scan_gap_at_one_k_point_ev": 0.654, "largest_force_left_ev_angstrom": 0.132, "structure_from_learned_potential": {"lattice_angstrom": [[9.228, 5.328, 0.0], [-9.228, 5.328, 0.0], [0.0, 0.0, 52.649]], "sites_fractional": [["Si", 0.9944, 0.4944, 0.5212], ["Si", 0.1622, 0.8262, 0.5224], ["Si", 0.001, 0.9969, 0.5217], ["Si", 0.1683, 0.3358, 0.5215], ["Si", 0.3406, 0.6688, 0.522], ["Si", 0.3315, 0.1624, 0.5216], ["Si", 0.503, 0.5016, 0.5222], ["Si", 0.6711, 0.8408, 0.5228], ["Si", 0.4963, 0.9996, 0.5221], ["Si", 0.664, 0.3306, 0.5097], ["Si", 0.8278, 0.6626, 0.5214], ["Si", 0.8343, 0.1694, 0.5216], ["C", 0.1661, 0.662, 0.5099], ["C", 0.3295, 0.9959, 0.5092], ["C", 0.1674, 0.1667, 0.5093], ["C", 0.3367, 0.5004, 0.5092], ["C", 0.503, 0.8373, 0.5094], ["C", 0.4971, 0.3323, 0.5084], ["C", 0.6658, 0.6692, 0.5095], ["C", 0.8361, 0.0033, 0.5093], ["C", 0.665, 0.1634, 0.5082], ["C", 0.8317, 0.4993, 0.5074], ["C", 0.9973, 0.8282, 0.5092], ["C", 0.0, 0.3329, 0.5087], ["Si", 0.1671, 0.6659, 0.4736], ["Si", 0.3316, 0.9982, 0.4734], ["Si", 0.1662, 0.1662, 0.4734], ["Si", 0.3341, 0.5006, 0.4734], ["Si", 0.5002, 0.8337, 0.4735], ["Si", 0.4978, 0.3334, 0.4719], ["Si", 0.6663, 0.6682, 0.4735], ["Si", 0.8341, 0.0005, 0.4734], ["Si", 0.6664, 0.1643, 0.4718], ["Si", 0.8348, 0.5017, 0.4716], ["Si", 0.9995, 0.8327, 0.4733], ["Si", 0.0007, 0.3331, 0.473], ["C", 0.1667, 0.5, 0.4608], ["C", 0.3333, 0.8333, 0.4608], ["C", 0.1667, 1.0, 0.4608], ["C", 0.3333, 0.3333, 0.4608], ["C", 0.5, 0.6667, 0.4608], ["C", 0.5, 0.1667, 0.4608], ["C", 0.6667, 0.5, 0.4608], ["C", 0.8333, 0.8333, 0.4608], ["C", 0.6667, 1.0, 0.4608], ["C", 0.8333, 0.3333, 0.4608], ["C", 0.0, 0.6667, 0.4608], ["C", 0.0, 0.1667, 0.4608], ["Si", 0.1667, 0.5, 0.4249], ["Si", 0.3333, 0.8333, 0.4249], ["Si", 0.1667, 1.0, 0.4249], ["Si", 0.3333, 0.3333, 0.4249], ["Si", 0.5, 0.6667, 0.4249], ["Si", 0.5, 0.1667, 0.4249], ["Si", 0.6667, 0.5, 0.4249], ["Si", 0.8333, 0.8333, 0.4249], ["Si", 0.6667, 1.0, 0.4249], ["Si", 0.8333, 0.3333, 0.4249], ["Si", 0.0, 0.6667, 0.4249], ["Si", 0.0, 0.1667, 0.4249], ["C", 0.1667, 0.6667, 0.4129], ["C", 0.3333, 0.0, 0.4129], ["C", 0.1667, 0.1667, 0.4129], ["C", 0.3333, 0.5, 0.4129], ["C", 0.5, 0.8333, 0.4129], ["C", 0.5, 0.3333, 0.4129], ["C", 0.6667, 0.6667, 0.4129], ["C", 0.8333, 0.0, 0.4129], ["C", 0.6667, 0.1667, 0.4129], ["C", 0.8333, 0.5, 0.4129], ["C", 0.0, 0.8333, 0.4129], ["C", 0.0, 0.3333, 0.4129], ["Si", 0.1667, 0.6667, 0.377], ["Si", 0.3333, 0.0, 0.377], ["Si", 0.1667, 0.1667, 0.377], ["Si", 0.3333, 0.5, 0.377], ["Si", 0.5, 0.8333, 0.377], ["Si", 0.5, 0.3333, 0.377], ["Si", 0.6667, 0.6667, 0.377], ["Si", 0.8333, 0.0, 0.377], ["Si", 0.6667, 0.1667, 0.377], ["Si", 0.8333, 0.5, 0.377], ["Si", 0.0, 0.8333, 0.377], ["Si", 0.0, 0.3333, 0.377], ["C", 1.0, 0.5, 0.3652], ["C", 0.1667, 0.8333, 0.3652], ["C", 0.0, 0.0, 0.3652], ["C", 0.1667, 0.3333, 0.3652], ["C", 0.3333, 0.6667, 0.3652], ["C", 0.3333, 0.1667, 0.3652], ["C", 0.5, 0.5, 0.3652], ["C", 0.6667, 0.8333, 0.3652], ["C", 0.5, 1.0, 0.3652], ["C", 0.6667, 0.3333, 0.3652], ["C", 0.8333, 0.6667, 0.3652], ["C", 0.8333, 0.1667, 0.3652], ["Si", 1.0, 0.5, 0.3292], ["Si", 0.1667, 0.8333, 0.3292], ["Si", 0.0, 0.0, 0.3292], ["Si", 0.1667, 0.3333, 0.3292], ["Si", 0.3333, 0.6667, 0.3292], ["Si", 0.3333, 0.1667, 0.3292], ["Si", 0.5, 0.5, 0.3292], ["Si", 0.6667, 0.8333, 0.3292], ["Si", 0.5, 1.0, 0.3292], ["Si", 0.6667, 0.3333, 0.3292], ["Si", 0.8333, 0.6667, 0.3292], ["Si", 0.8333, 0.1667, 0.3292], ["C", 0.1667, 0.6667, 0.3172], ["C", 0.3333, 0.0, 0.3172], ["C", 0.1667, 0.1667, 0.3172], ["C", 0.3333, 0.5, 0.3172], ["C", 0.5, 0.8333, 0.3172], ["C", 0.5, 0.3333, 0.3172], ["C", 0.6667, 0.6667, 0.3172], ["C", 0.8333, 0.0, 0.3172], ["C", 0.6667, 0.1667, 0.3172], ["C", 0.8333, 0.5, 0.3172], ["C", 0.0, 0.8333, 0.3172], ["C", 0.0, 0.3333, 0.3172], ["H", 0.1667, 0.6667, 0.2969], ["H", 0.3333, 0.0, 0.2969], ["H", 0.1667, 0.1667, 0.2969], ["H", 0.3333, 0.5, 0.2969], ["H", 0.5, 0.8333, 0.2969], ["H", 0.5, 0.3333, 0.2969], ["H", 0.6667, 0.6667, 0.2969], ["H", 0.8333, 0.0, 0.2969], ["H", 0.6667, 0.1667, 0.2969], ["H", 0.8333, 0.5, 0.2969], ["H", 0.0, 0.8333, 0.2969], ["H", 0.0, 0.3333, 0.2969], ["Si", 0.0003, 0.5009, 0.9984], ["Si", 0.1663, 0.8339, 0.9996], ["Si", 0.004, 0.0003, 0.9982], ["Si", 0.1673, 0.337, 0.998], ["Si", 0.336, 0.6705, 0.9981], ["Si", 0.3355, 0.1665, 0.009], ["Si", 0.4953, 0.4959, 0.9992], ["Si", 0.669, 0.8396, 0.9987], ["Si", 0.5013, 0.0044, 0.9998], ["Si", 0.6701, 0.3371, 0.0001], ["Si", 0.8341, 0.67, 0.9985], ["Si", 0.8353, 0.1707, 0.9989], ["C", 0.168, 0.668, 0.0112], ["C", 0.3337, 0.9984, 0.0132], ["C", 0.1682, 0.1693, 0.0116], ["C", 0.3325, 0.5016, 0.0113], ["C", 0.5012, 0.8373, 0.0113], ["C", 0.5025, 0.3347, 0.0131], ["C", 0.6645, 0.667, 0.0107], ["C", 0.8385, 0.004, 0.011], ["C", 0.6682, 0.169, 0.012], ["C", 0.835, 0.5037, 0.0117], ["C", 0.0006, 0.8351, 0.0117], ["C", 0.0017, 0.3348, 0.0114], ["Si", 0.1665, 0.6662, 0.0471], ["Si", 0.3334, 0.9984, 0.049], ["Si", 0.1654, 0.1672, 0.0483], ["Si", 0.3329, 0.501, 0.0471], ["Si", 0.5003, 0.8337, 0.0472], ["Si", 0.5016, 0.3348, 0.0489], ["Si", 0.6662, 0.6671, 0.0469], ["Si", 0.8341, 0.0004, 0.0471], ["Si", 0.6677, 0.167, 0.0476], ["Si", 0.8344, 0.501, 0.0473], ["Si", 0.9992, 0.8329, 0.0474], ["Si", 0.0005, 0.3341, 0.0471], ["C", 0.1667, 0.5, 0.0597], ["C", 0.3333, 0.8333, 0.0597], ["C", 0.1667, 1.0, 0.0597], ["C", 0.3333, 0.3333, 0.0597], ["C", 0.5, 0.6667, 0.0597], ["C", 0.5, 0.1667, 0.0597], ["C", 0.6667, 0.5, 0.0597], ["C", 0.8333, 0.8333, 0.0597], ["C", 0.6667, 1.0, 0.0597], ["C", 0.8333, 0.3333, 0.0597], ["C", 0.0, 0.6667, 0.0597], ["C", 0.0, 0.1667, 0.0597], ["Si", 0.1667, 0.5, 0.0956], ["Si", 0.3333, 0.8333, 0.0956], ["Si", 0.1667, 1.0, 0.0956], ["Si", 0.3333, 0.3333, 0.0956], ["Si", 0.5, 0.6667, 0.0956], ["Si", 0.5, 0.1667, 0.0956], ["Si", 0.6667, 0.5, 0.0956], ["Si", 0.8333, 0.8333, 0.0956], ["Si", 0.6667, 1.0, 0.0956], ["Si", 0.8333, 0.3333, 0.0956], ["Si", 0.0, 0.6667, 0.0956], ["Si", 0.0, 0.1667, 0.0956], ["C", 0.1667, 0.6667, 0.1076], ["C", 0.3333, 0.0, 0.1076], ["C", 0.1667, 0.1667, 0.1076], ["C", 0.3333, 0.5, 0.1076], ["C", 0.5, 0.8333, 0.1076], ["C", 0.5, 0.3333, 0.1076], ["C", 0.6667, 0.6667, 0.1076], ["C", 0.8333, 0.0, 0.1076], ["C", 0.6667, 0.1667, 0.1076], ["C", 0.8333, 0.5, 0.1076], ["C", 0.0, 0.8333, 0.1076], ["C", 0.0, 0.3333, 0.1076], ["Si", 0.1667, 0.6667, 0.1435], ["Si", 0.3333, 0.0, 0.1435], ["Si", 0.1667, 0.1667, 0.1435], ["Si", 0.3333, 0.5, 0.1435], ["Si", 0.5, 0.8333, 0.1435], ["Si", 0.5, 0.3333, 0.1435], ["Si", 0.6667, 0.6667, 0.1435], ["Si", 0.8333, 0.0, 0.1435], ["Si", 0.6667, 0.1667, 0.1435], ["Si", 0.8333, 0.5, 0.1435], ["Si", 0.0, 0.8333, 0.1435], ["Si", 0.0, 0.3333, 0.1435], ["C", 1.0, 0.5, 0.1553], ["C", 0.1667, 0.8333, 0.1553], ["C", 0.0, 0.0, 0.1553], ["C", 0.1667, 0.3333, 0.1553], ["C", 0.3333, 0.6667, 0.1553], ["C", 0.3333, 0.1667, 0.1553], ["C", 0.5, 0.5, 0.1553], ["C", 0.6667, 0.8333, 0.1553], ["C", 0.5, 1.0, 0.1553], ["C", 0.6667, 0.3333, 0.1553], ["C", 0.8333, 0.6667, 0.1553], ["C", 0.8333, 0.1667, 0.1553], ["Si", 1.0, 0.5, 0.1913], ["Si", 0.1667, 0.8333, 0.1913], ["Si", 0.0, 0.0, 0.1913], ["Si", 0.1667, 0.3333, 0.1913], ["Si", 0.3333, 0.6667, 0.1913], ["Si", 0.3333, 0.1667, 0.1913], ["Si", 0.5, 0.5, 0.1913], ["Si", 0.6667, 0.8333, 0.1913], ["Si", 0.5, 1.0, 0.1913], ["Si", 0.6667, 0.3333, 0.1913], ["Si", 0.8333, 0.6667, 0.1913], ["Si", 0.8333, 0.1667, 0.1913], ["C", 0.1667, 0.6667, 0.2033], ["C", 0.3333, 0.0, 0.2033], ["C", 0.1667, 0.1667, 0.2033], ["C", 0.3333, 0.5, 0.2033], ["C", 0.5, 0.8333, 0.2033], ["C", 0.5, 0.3333, 0.2033], ["C", 0.6667, 0.6667, 0.2033], ["C", 0.8333, 0.0, 0.2033], ["C", 0.6667, 0.1667, 0.2033], ["C", 0.8333, 0.5, 0.2033], ["C", 0.0, 0.8333, 0.2033], ["C", 0.0, 0.3333, 0.2033], ["H", 0.1667, 0.6667, 0.2236], ["H", 0.3333, 0.0, 0.2236], ["H", 0.1667, 0.1667, 0.2236], ["H", 0.3333, 0.5, 0.2236], ["H", 0.5, 0.8333, 0.2236], ["H", 0.5, 0.3333, 0.2236], ["H", 0.6667, 0.6667, 0.2236], ["H", 0.8333, 0.0, 0.2236], ["H", 0.6667, 0.1667, 0.2236], ["H", 0.8333, 0.5, 0.2236], ["H", 0.0, 0.8333, 0.2236], ["H", 0.0, 0.3333, 0.2236], ["Sr", 0.5463, 0.6825, 0.5826], ["O", 0.3597, 0.6738, 0.5525], ["Sr", 0.9425, 0.1698, 0.6915], ["O", 0.4127, 0.2368, 0.8612], ["O", 0.3375, 0.9849, 0.8053], ["Sr", 0.7407, 0.903, 0.6417], ["Sr", 0.6214, 0.5084, 0.7017], ["O", 0.3419, 0.6751, 0.9673], ["O", 0.5122, 0.4894, 0.5529], ["O", 0.5651, 0.3133, 0.7812], ["Sr", 0.66, 0.0394, 0.5857], ["Sr", 0.8009, 0.4859, 0.7652], ["Y", 0.1421, 0.2631, 0.637], ["O", 0.826, 0.1744, 0.9681], ["Sr", 0.5997, 0.6554, 0.9418], ["Sr", 0.9491, 0.7952, 0.5815], ["O", 0.0044, 0.9884, 0.5522], ["O", 0.5373, 0.6821, 0.8456], ["O", 0.1777, 0.1086, 0.6092], ["O", 0.7374, 0.4122, 0.6717], ["O", 0.8326, 0.592, 0.7249], ["Sr", 0.376, 0.698, 0.753], ["Sr", 0.1754, 0.5058, 0.9382], ["Sr", 0.6521, 0.2018, 0.7095], ["O", 0.1716, 0.2911, 0.7194], ["O", 0.503, 0.0195, 0.5526], ["Sr", 0.9993, 0.2078, 0.7526], ["O", 0.027, 0.0111, 0.9675], ["Sr", 0.3902, 0.8171, 0.8276], ["O", 0.0893, 0.6859, 0.9226], ["Sr", 0.536, 0.0641, 0.7741], ["O", 0.5098, 0.8667, 0.6193], ["Sr", 0.9698, 0.5108, 0.7029], ["Sr", 0.6615, 0.7309, 0.804], ["O", 0.4202, 0.9285, 0.8693], ["O", 0.0747, 0.4051, 0.664], ["O", 0.6619, 0.3394, 0.9697], ["O", 0.0293, 0.062, 0.6631], ["O", 0.6824, 0.8569, 0.5535], ["Sr", 0.315, 0.9881, 0.582], ["Sr", 0.5999, 0.1805, 0.8791], ["Y", 0.0327, 0.8443, 0.9382], ["O", 0.4698, 0.2557, 0.7161], ["Sr", 0.8419, 0.3261, 0.6396], ["O", 0.3472, 0.1709, 0.552], ["O", 0.2295, 0.6657, 0.7131], ["Sr", 0.3386, 0.852, 0.9364], ["Sr", 0.3797, 0.3285, 0.7504], ["O", 0.2854, 0.9486, 0.6715], ["Sr", 0.8394, 0.5152, 0.9375], ["O", 0.5933, 0.6823, 0.6724], ["O", 0.2541, 0.4653, 0.6094], ["O", 0.8322, 0.8048, 0.9181], ["Sr", 0.1266, 0.9411, 0.7815], ["Sr", 0.9944, 0.1577, 0.5781], ["Sr", 0.5046, 0.0587, 0.6449], ["Sr", 0.7108, 0.3771, 0.5665], ["O", 0.822, 0.18, 0.552], ["Sr", 0.0926, 0.9041, 0.6403], ["O", 0.8401, 0.6813, 0.9678], ["O", 0.9968, 0.4946, 0.968], ["O", 0.6439, 0.3151, 0.9154], ["O", 0.2326, 0.0261, 0.9205], ["O", 0.4149, 0.594, 0.9081], ["O", 0.4944, 0.5984, 0.7322], ["Sr", 0.5583, 0.8205, 0.8855], ["Sr", 0.1582, 0.5857, 0.5774], ["Y", 0.6541, 0.1725, 0.9444], ["O", 0.3442, 0.3474, 0.6602], ["O", 0.1909, 0.1907, 0.7831], ["O", 0.1481, 0.7562, 0.6116], ["Sr", 0.5989, 0.507, 0.6427], ["O", 0.6247, 0.2389, 0.6072], ["O", 0.1679, 0.3253, 0.9673], ["O", 0.522, 0.8336, 0.7898], ["O", 0.1558, 0.8139, 0.5532], ["O", 0.1573, 0.936, 0.7356], ["O", 0.6503, 0.0301, 0.9138], ["O", 0.8655, 0.3276, 0.7379], ["Sr", 0.2402, 0.9946, 0.8767], ["O", 0.1809, 0.8552, 0.9695], ["O", 0.8106, 0.6313, 0.5516], ["O", 0.9606, 0.4787, 0.5513], ["Sr", 0.6152, 0.8537, 0.7054], ["O", 0.4878, 0.0185, 0.9693], ["Sr", 0.8972, 0.8238, 0.7368], ["Sr", 0.85, 0.0161, 0.9381], ["Sr", 0.3063, 0.5005, 0.6927], ["Y", 0.2863, 0.8874, 0.7116], ["O", 0.8679, 0.7438, 0.7818], ["Sr", 0.3093, 0.2186, 0.9512], ["Sr", 0.253, 0.1538, 0.6916], ["O", 0.4783, 0.4615, 0.9693], ["O", 0.1687, 0.3442, 0.5523], ["O", 0.6861, 0.0661, 0.6738], ["O", 0.4846, 0.9489, 0.7322], ["O", 0.7465, 0.716, 0.6138], ["O", 0.8919, 0.153, 0.6189], ["Sr", 0.3868, 0.2281, 0.8139], ["Sr", 0.2812, 0.6661, 0.6357], ["O", 0.8375, 0.0035, 0.7266], ["Sr", 0.4712, 0.4781, 0.8743], ["Sr", 0.3323, 0.3264, 0.5812], ["O", 0.6743, 0.8544, 0.9683]]}, "structure_after_r2scan": {"lattice_angstrom": [[9.228, 5.328, 0.0], [-9.228, 5.328, 0.0], [0.0, 0.0, 52.649]], "sites_fractional": [["Si", 0.9934, 0.4942, 0.521], ["Si", 0.1614, 0.8255, 0.5221], ["Si", 0.0018, 0.9965, 0.5211], ["Si", 0.1659, 0.3348, 0.5215], ["Si", 0.3385, 0.668, 0.5218], ["Si", 0.3327, 0.163, 0.5212], ["Si", 0.5025, 0.502, 0.5217], ["Si", 0.6722, 0.8417, 0.5224], ["Si", 0.496, 0.9986, 0.5221], ["Si", 0.6641, 0.3301, 0.51], ["Si", 0.827, 0.6633, 0.5206], ["Si", 0.8335, 0.1691, 0.5213], ["C", 0.1654, 0.6619, 0.5098], ["C", 0.3291, 0.9955, 0.5094], ["C", 0.1678, 0.1672, 0.5095], ["C", 0.3349, 0.4994, 0.5094], ["C", 0.5023, 0.8363, 0.5095], ["C", 0.4978, 0.3327, 0.5083], ["C", 0.665, 0.6695, 0.5092], ["C", 0.8371, 0.0037, 0.5091], ["C", 0.6641, 0.1628, 0.5082], ["C", 0.8312, 0.4991, 0.5074], ["C", 0.9973, 0.828, 0.5089], ["C", 0.9992, 0.3327, 0.5087], ["Si", 0.1669, 0.6656, 0.4736], ["Si", 0.3314, 0.9978, 0.4734], ["Si", 0.1664, 0.1663, 0.4734], ["Si", 0.3338, 0.5004, 0.4734], ["Si", 0.5, 0.8336, 0.4735], ["Si", 0.4981, 0.3335, 0.4718], ["Si", 0.666, 0.6683, 0.4733], ["Si", 0.8346, 0.0008, 0.4733], ["Si", 0.6662, 0.1642, 0.4717], ["Si", 0.8345, 0.5013, 0.4715], ["Si", 0.9995, 0.8326, 0.4732], ["Si", 0.0008, 0.3331, 0.4731], ["C", 0.1667, 0.5, 0.4608], ["C", 0.3333, 0.8333, 0.4608], ["C", 0.1667, 1.0, 0.4608], ["C", 0.3333, 0.3333, 0.4608], ["C", 0.5, 0.6667, 0.4608], ["C", 0.5, 0.1667, 0.4608], ["C", 0.6667, 0.5, 0.4608], ["C", 0.8333, 0.8333, 0.4608], ["C", 0.6667, 1.0, 0.4608], ["C", 0.8333, 0.3333, 0.4608], ["C", 0.0, 0.6667, 0.4608], ["C", 0.0, 0.1667, 0.4608], ["Si", 0.1667, 0.5, 0.4249], ["Si", 0.3333, 0.8333, 0.4249], ["Si", 0.1667, 1.0, 0.4249], ["Si", 0.3333, 0.3333, 0.4249], ["Si", 0.5, 0.6667, 0.4249], ["Si", 0.5, 0.1667, 0.4249], ["Si", 0.6667, 0.5, 0.4249], ["Si", 0.8333, 0.8333, 0.4249], ["Si", 0.6667, 1.0, 0.4249], ["Si", 0.8333, 0.3333, 0.4249], ["Si", 0.0, 0.6667, 0.4249], ["Si", 0.0, 0.1667, 0.4249], ["C", 0.1667, 0.6667, 0.4129], ["C", 0.3333, 0.0, 0.4129], ["C", 0.1667, 0.1667, 0.4129], ["C", 0.3333, 0.5, 0.4129], ["C", 0.5, 0.8333, 0.4129], ["C", 0.5, 0.3333, 0.4129], ["C", 0.6667, 0.6667, 0.4129], ["C", 0.8333, 0.0, 0.4129], ["C", 0.6667, 0.1667, 0.4129], ["C", 0.8333, 0.5, 0.4129], ["C", 0.0, 0.8333, 0.4129], ["C", 0.0, 0.3333, 0.4129], ["Si", 0.1667, 0.6667, 0.377], ["Si", 0.3333, 0.0, 0.377], ["Si", 0.1667, 0.1667, 0.377], ["Si", 0.3333, 0.5, 0.377], ["Si", 0.5, 0.8333, 0.377], ["Si", 0.5, 0.3333, 0.377], ["Si", 0.6667, 0.6667, 0.377], ["Si", 0.8333, 0.0, 0.377], ["Si", 0.6667, 0.1667, 0.377], ["Si", 0.8333, 0.5, 0.377], ["Si", 0.0, 0.8333, 0.377], ["Si", 0.0, 0.3333, 0.377], ["C", 1.0, 0.5, 0.3652], ["C", 0.1667, 0.8333, 0.3652], ["C", 0.0, 0.0, 0.3652], ["C", 0.1667, 0.3333, 0.3652], ["C", 0.3333, 0.6667, 0.3652], ["C", 0.3333, 0.1667, 0.3652], ["C", 0.5, 0.5, 0.3652], ["C", 0.6667, 0.8333, 0.3652], ["C", 0.5, 1.0, 0.3652], ["C", 0.6667, 0.3333, 0.3652], ["C", 0.8333, 0.6667, 0.3652], ["C", 0.8333, 0.1667, 0.3652], ["Si", 1.0, 0.5, 0.3292], ["Si", 0.1667, 0.8333, 0.3292], ["Si", 0.0, 0.0, 0.3292], ["Si", 0.1667, 0.3333, 0.3292], ["Si", 0.3333, 0.6667, 0.3292], ["Si", 0.3333, 0.1667, 0.3292], ["Si", 0.5, 0.5, 0.3292], ["Si", 0.6667, 0.8333, 0.3292], ["Si", 0.5, 1.0, 0.3292], ["Si", 0.6667, 0.3333, 0.3292], ["Si", 0.8333, 0.6667, 0.3292], ["Si", 0.8333, 0.1667, 0.3292], ["C", 0.1667, 0.6667, 0.3172], ["C", 0.3333, 0.0, 0.3172], ["C", 0.1667, 0.1667, 0.3172], ["C", 0.3333, 0.5, 0.3172], ["C", 0.5, 0.8333, 0.3172], ["C", 0.5, 0.3333, 0.3172], ["C", 0.6667, 0.6667, 0.3172], ["C", 0.8333, 0.0, 0.3172], ["C", 0.6667, 0.1667, 0.3172], ["C", 0.8333, 0.5, 0.3172], ["C", 0.0, 0.8333, 0.3172], ["C", 0.0, 0.3333, 0.3172], ["H", 0.1667, 0.6667, 0.2969], ["H", 0.3333, 0.0, 0.2969], ["H", 0.1667, 0.1667, 0.2969], ["H", 0.3333, 0.5, 0.2969], ["H", 0.5, 0.8333, 0.2969], ["H", 0.5, 0.3333, 0.2969], ["H", 0.6667, 0.6667, 0.2969], ["H", 0.8333, 0.0, 0.2969], ["H", 0.6667, 0.1667, 0.2969], ["H", 0.8333, 0.5, 0.2969], ["H", 0.0, 0.8333, 0.2969], ["H", 0.0, 0.3333, 0.2969], ["Si", 0.0031, 0.5009, 0.998], ["Si", 0.1654, 0.8325, 1.0], ["Si", 0.0027, 0.9995, 0.9987], ["Si", 0.1663, 0.3344, 0.9989], ["Si", 0.3358, 0.6697, 0.9989], ["Si", 0.335, 0.1656, 0.0104], ["Si", 0.4933, 0.4953, 0.9994], ["Si", 0.6673, 0.837, 0.9986], ["Si", 0.5006, 0.0048, 0.0003], ["Si", 0.6697, 0.3373, 0.9997], ["Si", 0.8347, 0.6683, 0.9982], ["Si", 0.8342, 0.1703, 0.999], ["C", 0.1679, 0.6674, 0.0113], ["C", 0.3323, 0.9975, 0.0133], ["C", 0.1674, 0.1675, 0.0119], ["C", 0.3315, 0.5007, 0.0116], ["C", 0.5013, 0.8372, 0.0113], ["C", 0.5022, 0.3343, 0.0128], ["C", 0.6647, 0.6656, 0.0103], ["C", 0.8366, 0.0029, 0.0107], ["C", 0.668, 0.1696, 0.0118], ["C", 0.8362, 0.5028, 0.011], ["C", 0.9996, 0.8338, 0.0115], ["C", 0.0009, 0.334, 0.0112], ["Si", 0.1661, 0.6659, 0.0472], ["Si", 0.333, 0.998, 0.0492], ["Si", 0.1652, 0.1667, 0.0487], ["Si", 0.3326, 0.501, 0.0473], ["Si", 0.5006, 0.834, 0.0473], ["Si", 0.5018, 0.3348, 0.049], ["Si", 0.6662, 0.6668, 0.0468], ["Si", 0.8336, 1.0, 0.047], ["Si", 0.6678, 0.1672, 0.0476], ["Si", 0.8347, 0.5007, 0.047], ["Si", 0.9987, 0.8323, 0.0473], ["Si", 0.0003, 0.3342, 0.0472], ["C", 0.1667, 0.5, 0.0597], ["C", 0.3333, 0.8333, 0.0597], ["C", 0.1667, 1.0, 0.0597], ["C", 0.3333, 0.3333, 0.0597], ["C", 0.5, 0.6667, 0.0597], ["C", 0.5, 0.1667, 0.0597], ["C", 0.6667, 0.5, 0.0597], ["C", 0.8333, 0.8333, 0.0597], ["C", 0.6667, 1.0, 0.0597], ["C", 0.8333, 0.3333, 0.0597], ["C", 0.0, 0.6667, 0.0597], ["C", 0.0, 0.1667, 0.0597], ["Si", 0.1667, 0.5, 0.0956], ["Si", 0.3333, 0.8333, 0.0956], ["Si", 0.1667, 1.0, 0.0956], ["Si", 0.3333, 0.3333, 0.0956], ["Si", 0.5, 0.6667, 0.0956], ["Si", 0.5, 0.1667, 0.0956], ["Si", 0.6667, 0.5, 0.0956], ["Si", 0.8333, 0.8333, 0.0956], ["Si", 0.6667, 1.0, 0.0956], ["Si", 0.8333, 0.3333, 0.0956], ["Si", 0.0, 0.6667, 0.0956], ["Si", 0.0, 0.1667, 0.0956], ["C", 0.1667, 0.6667, 0.1076], ["C", 0.3333, 0.0, 0.1076], ["C", 0.1667, 0.1667, 0.1076], ["C", 0.3333, 0.5, 0.1076], ["C", 0.5, 0.8333, 0.1076], ["C", 0.5, 0.3333, 0.1076], ["C", 0.6667, 0.6667, 0.1076], ["C", 0.8333, 0.0, 0.1076], ["C", 0.6667, 0.1667, 0.1076], ["C", 0.8333, 0.5, 0.1076], ["C", 0.0, 0.8333, 0.1076], ["C", 0.0, 0.3333, 0.1076], ["Si", 0.1667, 0.6667, 0.1435], ["Si", 0.3333, 0.0, 0.1435], ["Si", 0.1667, 0.1667, 0.1435], ["Si", 0.3333, 0.5, 0.1435], ["Si", 0.5, 0.8333, 0.1435], ["Si", 0.5, 0.3333, 0.1435], ["Si", 0.6667, 0.6667, 0.1435], ["Si", 0.8333, 0.0, 0.1435], ["Si", 0.6667, 0.1667, 0.1435], ["Si", 0.8333, 0.5, 0.1435], ["Si", 0.0, 0.8333, 0.1435], ["Si", 0.0, 0.3333, 0.1435], ["C", 1.0, 0.5, 0.1553], ["C", 0.1667, 0.8333, 0.1553], ["C", 0.0, 0.0, 0.1553], ["C", 0.1667, 0.3333, 0.1553], ["C", 0.3333, 0.6667, 0.1553], ["C", 0.3333, 0.1667, 0.1553], ["C", 0.5, 0.5, 0.1553], ["C", 0.6667, 0.8333, 0.1553], ["C", 0.5, 1.0, 0.1553], ["C", 0.6667, 0.3333, 0.1553], ["C", 0.8333, 0.6667, 0.1553], ["C", 0.8333, 0.1667, 0.1553], ["Si", 1.0, 0.5, 0.1913], ["Si", 0.1667, 0.8333, 0.1913], ["Si", 0.0, 0.0, 0.1913], ["Si", 0.1667, 0.3333, 0.1913], ["Si", 0.3333, 0.6667, 0.1913], ["Si", 0.3333, 0.1667, 0.1913], ["Si", 0.5, 0.5, 0.1913], ["Si", 0.6667, 0.8333, 0.1913], ["Si", 0.5, 1.0, 0.1913], ["Si", 0.6667, 0.3333, 0.1913], ["Si", 0.8333, 0.6667, 0.1913], ["Si", 0.8333, 0.1667, 0.1913], ["C", 0.1667, 0.6667, 0.2033], ["C", 0.3333, 0.0, 0.2033], ["C", 0.1667, 0.1667, 0.2033], ["C", 0.3333, 0.5, 0.2033], ["C", 0.5, 0.8333, 0.2033], ["C", 0.5, 0.3333, 0.2033], ["C", 0.6667, 0.6667, 0.2033], ["C", 0.8333, 0.0, 0.2033], ["C", 0.6667, 0.1667, 0.2033], ["C", 0.8333, 0.5, 0.2033], ["C", 0.0, 0.8333, 0.2033], ["C", 0.0, 0.3333, 0.2033], ["H", 0.1667, 0.6667, 0.2236], ["H", 0.3333, 0.0, 0.2236], ["H", 0.1667, 0.1667, 0.2236], ["H", 0.3333, 0.5, 0.2236], ["H", 0.5, 0.8333, 0.2236], ["H", 0.5, 0.3333, 0.2236], ["H", 0.6667, 0.6667, 0.2236], ["H", 0.8333, 0.0, 0.2236], ["H", 0.6667, 0.1667, 0.2236], ["H", 0.8333, 0.5, 0.2236], ["H", 0.0, 0.8333, 0.2236], ["H", 0.0, 0.3333, 0.2236], ["Sr", 0.543, 0.6893, 0.5805], ["O", 0.3533, 0.6719, 0.5525], ["Sr", 0.9209, 0.1486, 0.6906], ["O", 0.3976, 0.2005, 0.86], ["O", 0.3164, 0.9238, 0.8033], ["Sr", 0.7361, 0.9079, 0.6415], ["Sr", 0.5917, 0.4387, 0.6954], ["O", 0.3434, 0.6734, 0.968], ["O", 0.5102, 0.4904, 0.5527], ["O", 0.5502, 0.2597, 0.781], ["Sr", 0.661, 0.0629, 0.5871], ["Sr", 0.7841, 0.4425, 0.7653], ["Y", 0.1373, 0.2554, 0.6377], ["O", 0.8244, 0.1752, 0.9678], ["Sr", 0.6161, 0.6457, 0.9426], ["Sr", 0.9431, 0.7922, 0.5808], ["O", 0.0095, 0.9868, 0.5517], ["O", 0.5279, 0.6457, 0.8468], ["O", 0.1686, 0.1052, 0.6084], ["O", 0.7322, 0.3382, 0.6745], ["O", 0.7886, 0.5253, 0.7238], ["Sr", 0.3665, 0.6587, 0.7524], ["Sr", 0.1983, 0.495, 0.9401], ["Sr", 0.65, 0.1644, 0.7143], ["O", 0.1622, 0.2581, 0.7195], ["O", 0.5018, 0.0158, 0.5527], ["Sr", 0.9938, 0.1642, 0.7524], ["O", 0.0247, 0.0102, 0.9677], ["Sr", 0.3765, 0.7677, 0.8289], ["O", 0.0992, 0.7153, 0.9165], ["Sr", 0.529, 0.0138, 0.7764], ["O", 0.5124, 0.8965, 0.6206], ["Sr", 0.9672, 0.4842, 0.7047], ["Sr", 0.6537, 0.6886, 0.8057], ["O", 0.4079, 0.8858, 0.8688], ["O", 0.0718, 0.3878, 0.6655], ["O", 0.661, 0.3425, 0.9689], ["O", 0.0102, 0.0451, 0.6614], ["O", 0.6885, 0.8616, 0.553], ["Sr", 0.3131, 0.9867, 0.5805], ["Sr", 0.5662, 0.1428, 0.8811], ["Y", 0.0365, 0.8525, 0.9394], ["O", 0.4387, 0.181, 0.7142], ["Sr", 0.8698, 0.3693, 0.6361], ["O", 0.3527, 0.1731, 0.5518], ["O", 0.2329, 0.648, 0.7124], ["Sr", 0.3448, 0.8474, 0.9387], ["Sr", 0.3748, 0.2866, 0.7489], ["O", 0.2774, 0.9159, 0.6693], ["Sr", 0.862, 0.519, 0.9363], ["O", 0.5627, 0.6463, 0.6719], ["O", 0.3038, 0.4802, 0.6146], ["O", 0.8401, 0.814, 0.9174], ["Sr", 0.1141, 0.8921, 0.7776], ["Sr", 0.9822, 0.144, 0.5771], ["Sr", 0.5301, 0.0971, 0.6507], ["Sr", 0.7049, 0.3866, 0.5654], ["O", 0.8202, 0.1792, 0.5518], ["Sr", 0.0926, 0.9006, 0.6386], ["O", 0.8435, 0.6771, 0.967], ["O", 0.01, 0.4982, 0.9672], ["O", 0.676, 0.3177, 0.913], ["O", 0.2445, 0.032, 0.9216], ["O", 0.4179, 0.564, 0.9092], ["O", 0.4795, 0.5499, 0.7318], ["Sr", 0.5549, 0.7919, 0.8871], ["Sr", 0.1531, 0.5829, 0.5775], ["Y", 0.6539, 0.1736, 0.9449], ["O", 0.334, 0.3101, 0.6627], ["O", 0.1817, 0.1429, 0.7813], ["O", 0.1226, 0.7275, 0.6125], ["Sr", 0.5347, 0.5082, 0.636], ["O", 0.6445, 0.2682, 0.6077], ["O", 0.1658, 0.3159, 0.9682], ["O", 0.5122, 0.7836, 0.791], ["O", 0.1534, 0.8108, 0.5532], ["O", 0.122, 0.8763, 0.7313], ["O", 0.6195, 0.0048, 0.9161], ["O", 0.8726, 0.3014, 0.7407], ["Sr", 0.2068, 0.9169, 0.8822], ["O", 0.1787, 0.8496, 0.9696], ["O", 0.8086, 0.6333, 0.5509], ["O", 0.9586, 0.4803, 0.5513], ["Sr", 0.5998, 0.8132, 0.7059], ["O", 0.4856, 0.0228, 0.9697], ["Sr", 0.8586, 0.7634, 0.7353], ["Sr", 0.841, 0.0113, 0.9392], ["Sr", 0.2962, 0.4721, 0.6929], ["Y", 0.2913, 0.8724, 0.7107], ["O", 0.8549, 0.6999, 0.7808], ["Sr", 0.311, 0.2105, 0.9544], ["Sr", 0.2137, 0.1068, 0.6922], ["O", 0.4716, 0.4594, 0.9694], ["O", 0.161, 0.3398, 0.5527], ["O", 0.6595, 0.0149, 0.6785], ["O", 0.475, 0.911, 0.7352], ["O", 0.7352, 0.7248, 0.613], ["O", 0.901, 0.1741, 0.6193], ["Sr", 0.3638, 0.1675, 0.8138], ["Sr", 0.298, 0.7029, 0.6388], ["O", 0.8311, 0.968, 0.7255], ["Sr", 0.4601, 0.4384, 0.8753], ["Sr", 0.3267, 0.3246, 0.5799], ["O", 0.6705, 0.8456, 0.9679]]}, "definitions": "The barrier for holes is the channel's valence edge less the insulator's, and that for electrons is the insulator's conduction edge less the channel's. By our own rule, the glass's valence edge passes over one filled level for every 20 anions, which in oxides usually puts it 0.2 to 0.7 eV under the highest, and with nitrogen can put it further. Its conduction edge passes over up to as many empty levels that are spread over fewer than ten atoms.", "run_times": ["r²SCAN and HSE06 on the channel's crystal (8 atoms): 8 s on 16 vCPUs (Intel Xeon).", "melt, quench and vibrations of the glass with PET-MAD, 6 runs (92 atoms): 932 to 1,535 s each on 4 vCPUs (AMD EPYC, Intel Xeon).", "r²SCAN relaxation of the glass in the DFT code, 6 runs (92 atoms): 457 to 1,590 s each on 16 vCPUs (Intel Xeon).", "levels of the glass in the DFT code, once with HSE06 and twice with dielectric-dependent PBE0, 6 runs (92 atoms): 335 to 701 s each on 16 vCPUs (Intel Xeon).", "melt and quench of the insulator on the channel with PET-MAD, 10 runs (272 atoms): 729 to 3,270 s each on 16 vCPUs (AMD EPYC, Intel Xeon).", "r²SCAN relaxation of the stack in the DFT code, 10 runs (368 atoms): 318 to 1,386 s each on 16 vCPUs (Intel Xeon)."]}